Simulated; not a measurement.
{"formula": "ScNi4B", "space_group": "P6/mmm", "property": "optical response and colour of a metal", "method": {"name": "r²SCAN", "program": "dft", "known_error": "In our tests on 21 metals, its reflectance near 633 nm missed the measured one by 4 percentage points in the median, but by 19 to 28 in copper, TiN and AuAl₂, and in an earlier test by 38 in VN."}, "notes": ["The spectrum is that of independent particles, without local fields or spin–orbit coupling. The free electrons' damping isn't calculated, but taken as 0.1 eV. The transitions between bands are smeared by 0.1 eV, and their lifetimes, which would smooth peaks and dips, are left out.", "A reflectance is a flat surface's at normal incidence, and the colour is that of its mirror reflection in daylight. They and ε are means over polarisations. The film is free-standing and has that mean ε, and the sunlight is AM1.5G. The sphere is far smaller than the wavelength, and a value for a range is a mean over photon energy.", "The lowest plasmon is taken as the first energy at which ε₁ rises through zero with an ε₂ under 2, or under 5 if that zero is sharp. The strongest peak of energy loss can lie far higher. Over 8 eV ε₁ often grazes zero, so the plasmon can be many eV wide, and another zero could have counted. Its energy hasn't been tested against measurement."], "values": {"unscreened_plasma_energy_of_free_electrons_eV": 3.86, "least_unscreened_plasma_energy_over_polarisations_eV": 2.98, "polarisation_of_plasmon_and_onset": "along c", "lowest_plasmon_eV": 14.5, "interband_onset_eV": null, "reflectance_percent": {"450 nm": 60, "550 nm": 64, "633 nm": 65, "650 nm": 65}, "permittivity_at_633_nm": {"ε1": -8.5, "ε2": 25}, "interband_ε2": {"0.5 eV": 76, "0.75 eV": 70, "1 eV": 50, "1.25 eV": 34, "1.5 eV": 29, "2 eV": 24, "3 eV": 10, "5 eV": 6.9}, "plasmonic_quality_−ε1/ε2_at_633_nm": 0.33, "colour_CIELAB": {"L*": 84, "a*": -1, "b*": 4, "C*": 4}, "sunlight_absorbed_by_an_opaque_piece_percent": 35, "daylight_through_a_10_nm_film_percent": 20, "width_of_hyperbolic_range_eV": 0.0, "absorption_of_a_small_sphere_in_water_um2_per_um3": {"400 to 700 nm": 17, "700 to 1350 nm": 4.0}, "mean_interband_ε2_from_800_to_2500_nm": 50}, "structure": {"cell": {"a": 4.813, "c": 6.838}, "sites": [["Sc", "1a", 0, 0, 0], ["Sc", "1b", 0, 0, 0.5], ["Ni", "2c", "1/3", "2/3", 0], ["Ni", "6i", 0.5, 0, 0.2907], ["B", "2d", "1/3", "2/3", 0.5]], "relaxed_in": "r²SCAN", "starting_structure": "a calculated one from the Alexandria database"}, "ground_state": {"method": "r²SCAN", "program": "dft", "energy_above_hull_meV_per_atom": 18, "magnetic_order": "none"}, "notes_on_the_results": {"notes": ["The free electrons' plasma energy is 3.86 eV (3.0 across c and 5.2 along c). The plasmon is given for light polarised along c, where the crystal conducts best. That polarisation's ε₁ first rises through zero at 8.76 eV, but with an ε₂ of 2.3 that is too damped to count as a plasmon. With such a loss a zero counts only if its width is under a fifth of its energy, and this one's width is 3.10 eV. The lowest zero that is sharp, or has little loss, is the plasmon at 14.50 eV.", "For light polarised along c, the ε₂ of the transitions between bands is already over 1 at 0.3 eV, the lowest energy that is looked at, so no onset is given. A clear window, in which it stays under 1 just above the plasmon, is looked for only where the plasmon lies under 5 eV.", "At 633 nm, depending on the polarisation, it reflects 64% across c and 67% along c, a contrast of 3 points.", "The absorption of a small sphere of it in water has no strong, clear peak between 0.5 and 5 eV, but rises to 72 μm² per μm³ by 5 eV. The sphere's plasmon needs ε₁ near −3.5 and a small ε₂.", "From 0.54 eV to 0.80 eV, ε₁ is negative for one polarisation and positive for another, and that is the widest of several such stretches. But to count as hyperbolic it has to be larger in size than ε₂ in both, and no such range is 0.05 eV wide. Within that stretch it comes nearest at 0.65 eV, where ε is 9.0 + 67i across c and −46 + 88i along c."]}, "run_times": {"this_property": ["r²SCAN single point with independent-particle optics (12 atoms, 567 k-points, 183 bands, k·p interpolation between the k-points): 2.3 min on 4 vCPUs (AMD EPYC)."]}}